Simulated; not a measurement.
{"formula": "HfTiCuZn", "space_group": "F-43m", "property": "altermagnetism and spin splitting", "method": {"name": "r²SCAN", "program": "dft", "known_error": "Its classing of a given order agreed with a second analysis for all 137 antiferromagnets in our tests, so it is as sure as the calculated order and structure."}, "notes": ["The values leave out spin–orbit coupling.", "The remaining notes are on the crystal's structure and ground state.", "r²SCAN can give a metal moments that are too large, or that the real one lacks, and can choose the wrong order."], "caution": "The crystal's structure or ground state is in some doubt; see the notes after the results.", "structure": {"cell": {"a": 6.375}, "sites": [["Hf", "4a", 0, 0, 0], ["Ti", "4b", 0.5, 0.5, 0.5], ["Cu", "4c", 0.25, 0.25, 0.25], ["Zn", "4d", 0.75, 0.75, 0.75]], "relaxed_in": "r²SCAN", "starting_structure": "a calculated one from the Alexandria database"}, "values": {"is_altermagnet": false, "largest_spin_moment_within_a_sphere_μB": 0.97}, "ground_state": {"method": "r²SCAN", "program": "dft", "energy_above_hull_meV_per_atom": 71, "magnetic_order": "antiferromagnetic"}, "notes_on_the_results": {"notes": ["In the calculated order, spins are opposed in 2/3 of the Ti–Ti pairs at 4.51 Å and in none at 6.38 Å. The real crystal's pattern can be another.", "It isn't an altermagnet, since a translation takes one spin's atoms to the other's, which makes the two spins' bands the same at every k-point. None of the orders that were searched is one.", "The remaining notes are on the crystal's structure and ground state.", "In its magnetic order, a distortion strains the crystal by up to 0.5%, which is averaged out in the structure that is given."]}}